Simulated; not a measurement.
{"formula": "PdIn6Ge2", "space_group": "P-62m", "property": "plasma frequency and Fermi velocity", "method": {"name": "r²SCAN", "program": "The DFT code and BoltzTraP2 26.3.1", "known_error": "In our tests on 28 metals, its plasma frequencies missed the measured ones by 13% in the median and were mostly too high, most of all in the magnets Fe and FeSn, at 1.7 and 2.6 times the measured."}, "notes": ["BoltzTraP2 interpolated the bands from 576 irreducible k-points. The sums over the Fermi surface are at 300 K, without spin–orbit coupling. The plasma frequency is Drude's, unscreened. All electrons are taken to have one mean free path λ, which isn't calculated. Correlations that make electrons heavier are left out."], "values": {"plasma_frequency_eV": 5.94, "rms_fermi_velocity_1e5_m_per_s": 8.82, "resistivity_times_mean_free_path_1e-16_ohm_m2": 12.9, "lowest_plasma_frequency_eV": 5.78, "highest_plasma_frequency_eV": 6.23, "resistivity_times_mean_free_path_along_best_axis_1e-16_ohm_m2": 12.4, "resistivity_times_mean_free_path_along_worst_axis_1e-16_ohm_m2": 13.1}, "structure": {"cell": {"a": 7.469, "c": 4.221}, "sites": [["Pd", "1a", 0, 0, 0], ["In", "3f", 0.3864, 0, 0], ["In", "3g", 0.7454, 0, 0.5], ["Ge", "2d", "1/3", "2/3", 0.5]], "relaxed_in": "r²SCAN", "starting_structure": "a calculated one from the Open Quantum Materials Database"}, "ground_state": {"method": "r²SCAN", "program": "dft", "energy_above_hull_meV_per_atom": 104, "magnetic_order": "none"}, "notes_on_the_results": {"notes": ["The plasma frequency is 5.78 eV in the ab plane and 6.23 along c, with a root mean square of 5.94. On their own k-mesh, these sums have 0.39 states per eV and atom at the Fermi level.", "The resistivity times λ is 13.1 × 10⁻¹⁶ Ω m² in the ab plane and 12.4 along c, with a harmonic mean of 12.9."]}, "run_times": {"this_property": ["r²SCAN single point with band energies (9 atoms, 270 k-points, bands at 48 k-points): 37 s on 4 vCPUs (Intel Xeon).", "r²SCAN single point with band energies, 6 runs (9 atoms, 270 k-points): from 9 s (bands at 108 k-points) to 48 s (bands at 320 k-points) on 16 vCPUs, summing to 3.0 min.", "BoltzTraP2, band interpolation and Boltzmann transport, 4 runs (9 atoms): from 16 s (7 bands, 48 irreducible k-points) to 29 s (8 bands, 576 irreducible k-points) on 4 vCPUs (AMD EPYC), summing to 82 s.", "Together these used 55 vCPU-minutes."]}}